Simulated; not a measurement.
{"series": "Reduction of Mo(V) with 5 × fluoride, at a net charge of q, to Mo(IV), with no proton", "what_changes": "the net charge q, by protons", "about": "These values are gathered from the members' own records, and the series may have further members that aren't given here. A pair of members is compared in the methods that have both. The methods disagree on it if two put it in opposite orders, each by more than any stated margin, and it's otherwise too close to tell if one is within that margin. Signs are counted likewise. A percentage is null where the mean size is within the margin. Agreement between methods doesn't show that they're right.", "quantities": [{"quantity": "standard potential against the hydrogen electrode, in V, with no outer waters", "methods_and_checks": ["Single points in def2-TZVPD and SMD water, with any CCSD(T) in a local approximation (DLPNO) and near its basis limit, on B3LYP-D4's structures and vibrations of the lowest forms that a learned potential proposed, at 25 °C. Each species' form was chosen by ωB97M-V, allowing for outer waters, and so needn't be its lowest without them, or in another method. Against 76 potentials that were measured, or follow from measured constants, ωB97M-V's values with no outer waters were 0.47 V off on average (83% of their mean size), with a mean error of +0.43. The other methods' average misses were: PBE0-D3(BJ) 0.36, r²SCAN-D4 0.27, LC-ωPBE-D3(BJ) 0.44, CCSD(T) 0.29 (on 12). Between like-charged cases that differ only in the ion or the ligand, the 104 changes were off by 29% of their measured mean size, and 99% of the 83 of 0.2 V or more had the right sign. Within one oxidation state, the 46 changes were off by 18% of their measured mean size, and 100% of the 35 of 0.2 V or more had the right sign. The check of ωB97M-V, whose marks were 0.3 V, 50% and 85%, was missed."], "members": [{"member": "q = 0", "note": "[MoF₅(H₂O)] + e⁻ ⇌ [MoF₅(H₂O)]⁻.", "ωB97M-V": 1.19, "PBE0-D3(BJ)": 0.87, "r²SCAN-D4": 0.52, "LC-ωPBE-D3(BJ)": 1.07}, {"member": "q = −1", "note": "[MoF₅(OH)]⁻ + e⁻ ⇌ [MoF₅(OH)]²⁻.", "ωB97M-V": 0.37, "PBE0-D3(BJ)": 0.05, "r²SCAN-D4": -0.26, "LC-ωPBE-D3(BJ)": 0.26}], "agreement": {"margin": 0.05, "all methods": {"on_each_member's_sign": {"agree": 1, "disagree": 1}, "on_each_pair's_order": {"agree": 1, "disagree": 0}}, "PBE0-D3(BJ) against ωB97M-V": {"on_each_member's_sign": {"agree": 1, "disagree": 0, "too_close_to_tell": 1}, "on_each_pair's_order": {"agree": 1, "disagree": 0}, "mean_difference": -0.32, "mean_absolute_difference_as_percent_of_the_mean_size": 41.0, "mean_absolute_difference_in_changes_between_members_as_percent_of_their_mean_size": 0.0}, "r²SCAN-D4 against ωB97M-V": {"on_each_member's_sign": {"agree": 1, "disagree": 1}, "on_each_pair's_order": {"agree": 1, "disagree": 0}, "mean_difference": -0.65, "mean_absolute_difference_as_percent_of_the_mean_size": 83.3, "mean_absolute_difference_in_changes_between_members_as_percent_of_their_mean_size": 4.9}, "LC-ωPBE-D3(BJ) against ωB97M-V": {"on_each_member's_sign": {"agree": 2, "disagree": 0}, "on_each_pair's_order": {"agree": 1, "disagree": 0}, "mean_difference": -0.115, "mean_absolute_difference_as_percent_of_the_mean_size": 14.7, "mean_absolute_difference_in_changes_between_members_as_percent_of_their_mean_size": 1.2}}}]}